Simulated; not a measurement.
{"formula": "InAl2CrS6", "space_group": "C2/c", "property": "magnetic ordering temperature, exchange couplings and magnons", "method": {"name": "r²SCAN fit to collinear orders' energies, with a classical Monte Carlo", "program": "The DFT code and UppASD 6.0.2", "known_error": "On insulators in our tests, it came within a quarter of the measured ordering temperature for 8 of 17, and was mostly too high."}, "notes": ["These values belong to the calculated collinear order, which may well not be the real one, and another order would have others.", "The couplings are from the energies of collinear orders, with the relaxed crystal held. 10 runs were made, in cells of up to 40 atoms. The k-meshes have 16 to 30 points.", "The Curie–Weiss temperature is much rougher than an ordering temperature, and can have the wrong sign where couplings compete.", "A coupling's neighbours are the number of such pairs that an atom of its first site has, on average.", "With the same couplings, quantum spins S would have mean-field and Curie–Weiss temperatures (S + 1)/S times as large as these classical ones.", "For Cr, Mn, Fe and Ni, r²SCAN's couplings are about 1.2 to 2.2 times too strong (judging by Alaei et al., arXiv:2504.15764). Classical spins order too low, which partly hides that in the temperature.", "The remaining notes are on the crystal's structure and ground state.", "r²SCAN can choose the wrong magnetic order, or give one to a crystal that really has none."], "caution": "Some of these results are doubtful; see the notes after them.", "values": {"curie_temperature_K": null, "mean_field_temperature_K": null, "curie_weiss_temperature_K": 54, "model_keeps_the_order": null, "magnon_bandwidth_meV": null, "mean_spins_with_what_they_induce_μB": {"Cr": 3.0}, "chief_couplings": [{"pair": "Cr–Cr", "distance_Å": 3.72, "neighbours": 2, "J_meV": 9.4}, {"pair": "Cr–Cr", "distance_Å": 6.35, "neighbours": 2, "J_meV": -2.1}, {"pair": "Cr–Cr", "distance_Å": 7.09, "neighbours": 2, "J_meV": -0.31}]}, "structure": {"cell": {"a": 11.897, "b": 10.916, "c": 6.349, "beta": 101.59}, "sites": [["In", "4e", 0, 0.2294, 0.25], ["Al", "8f", 0.1922, 0.0933, 0.8007], ["Cr", "4e", 0, 0.5888, 0.25], ["S", "8f", 0.1096, 0.4198, 0.1169], ["S", "8f", 0.1253, 0.2649, 0.6251], ["S", "8f", 0.1334, 0.0753, 0.1112]], "relaxed_in": "r²SCAN", "starting_structure": "a calculated one from the Alexandria database"}, "ground_state": {"method": "r²SCAN", "program": "dft", "energy_above_hull_meV_per_atom": 45, "magnetic_order": "ferromagnetic", "kind_of_order_is_decided_in_this_method": false}, "notes_on_the_results": {"notes": ["They are fitted to E = −Σ J e·e over pairs of unit vectors, so a positive J favours parallel spins. There are 3 couplings, out to 7.1 Å, which take in those of longer bonds. The fit misses the energies by 0.39 meV per spin, where those energies span 19 meV per spin. So large a misfit could hide weak couplings that matter, so the results are rough.", "All of one atom's couplings add up to: Cr +13.9 meV.", "Cooled in UppASD, the model ends in another collinear order, 0.62 meV per spin below this order. That gain is 8.2% of the cooled state's energy. In that state the Cr–Cr pairs at 7.09 Å that are parallel in this order have a mean cosine of −1.00. The gain is under twice what the fit misses its own energies by, so it doesn't show which state is really lower.", "In a classical Monte Carlo (UppASD) the cooled state orders at 9.6 K, against 58 K in mean field. Since that state isn't the collinear order that was calculated, neither of its temperatures is given as a value.", "The remaining notes are on the crystal's structure and ground state.", "The magnetic order is undecided, since the lowest states are too close to rank with confidence.", "The gap depends on the order: in r²SCAN and on the same k-points, another state, with opposed spins and no net moment, has a gap that is 0.07 eV wider.", "Without a U, the gap in r²SCAN of a compound with moments on an open d shell can be several times too narrow."]}, "run_times": {"this_property": ["r²SCAN single point, 2 runs (20 atoms, 30 k-points, spin-polarised): 22 to 30 s each on 4 vCPUs (AMD EPYC).", "r²SCAN single point, 8 runs (40 atoms, spin-polarised): from 12 s (16 k-points) to 18 s (18 k-points) on 16 vCPUs (AMD EPYC), summing to 2.1 min.", "UppASD, classical Heisenberg Monte Carlo temperature scan with the model's ground state (2 spins and 6 couplings per cell, supercells of some thousands of spins): 22 s on 16 vCPUs (Intel Xeon).", "Together these used 42 vCPU-minutes."]}}